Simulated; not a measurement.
{"formula": "Ni4RhCu4", "space_group": "I4/mmm", "property": "relaxed structure and formation energy", "method": {"name": "r²SCAN", "program": "dft", "known_error": "On magnetic metals in our tests, it missed measured formation enthalpies by 0.08 eV per atom and volumes by 2% on average. Its competing phases and elements may have used any of our builds. Put on one zero, their energies agreed within 0.13 meV per atom in nine of ten, but about one magnetic run in fifty ended in another state."}, "notes": ["A learned potential took the relaxation's first steps, and DFT finished it. No distortion of lower symmetry was looked for, except any that an order of spins or orbitals brings, so the crystal may be unstable against one.", "The hull is built from a list of measured and predicted phases of these elements, in the same method. Most of those were relaxed by a learned potential and then loosely by DFT, which in a few left the potential's cell as it was.", "In our tests the cohesive energies of 22 transition metals missed by 0.4 eV per atom on average, and a compound carries its elements' errors in proportion.", "The states at the Fermi level are averaged over about 0.1 eV.", "The formation energy is relative to ferromagnetic fcc Ni, fcc Rh and fcc Cu.", "Our list of phases has no other structure of this formula, so none was compared.", "The calculation leaves out spin–orbit coupling, which is strong on Rh, and can change or remove the moments, and with them the order and any gap.", "r²SCAN can give a metal moments that are too large, or that the real one lacks, and can choose the wrong order."], "caution": "Some of these results are doubtful; see the notes after them.", "values": {"formation_energy_eV_per_atom": 0.072, "energy_above_hull_meV_per_atom": 73, "cohesive_energy_eV_per_atom": 4.33, "band_gap_eV": 0.0, "states_at_fermi_level_per_eV_per_atom": 0.99, "unenhanced_sommerfeld_coefficient_mJ_per_K2_per_mol_of_atoms": 2.34, "density_g_per_cm3": 9.63, "volume_Å3_per_atom": 11.34, "magnetic_order": "ferromagnetic", "kind_of_order_is_decided_in_this_method": false, "net_moment_μB_per_formula_unit": 2.96, "dimensions_of_bonding": 3, "is_polar": false, "nearest_neighbours_Å": {"Cu–Cu": 2.49, "Ni–Cu": 2.52, "Ni–Rh": 2.52}, "neighbours": {"Ni": "6 Cu (2 at 2.52 and 4 at 2.53 Å), 4 Ni at 2.52 Å and 2 Rh at 2.52 Å [cuboctahedron]", "Rh": "8 Ni at 2.52 Å and 4 Cu at 2.53 Å [cuboctahedron]", "Cu": "5 Cu (1 at 2.49 and 4 at 2.51 Å), 6 Ni (2 at 2.52 and 4 at 2.53 Å) and 1 Rh at 2.53 Å [cuboctahedron]"}, "shortest_distances_of_other_pairs_Å": {"Rh–Rh": 3.58}, "lowest_mixture_of_other_formulas": [{"formula": "Ni4Rh", "space_group": "I4/m", "share_of_atoms": 0.556, "formation_energy_eV_per_atom": -0.002, "structure_is_from": "Alexandria"}, {"formula": "Cu", "share_of_atoms": 0.444}], "energy_above_that_mixture_meV_per_atom": 73}, "structure": {"cell": {"a": 7.549, "c": 3.581}, "sites": [["Ni", "8h", 0.3333, 0.3333, 0], ["Rh", "2a", 0, 0, 0], ["Cu", "8i", 0.3353, 0, 0]], "relaxed_in": "r²SCAN", "before_relaxation": {"source": "a calculated one from the Alexandria database", "space_group": "I4/mmm", "cell": {"a": 7.678, "c": 3.576}, "sites": [["Ni", "8h", 0.332, 0.332, 0], ["Rh", "2a", 0, 0, 0], ["Cu", "8i", 0.3347, 0, 0]]}}, "notes_on_the_results": {"notes": ["The magnetic order is undecided, since the lowest states are too close to rank with confidence."]}, "run_times": {"relaxation_and_ground_state": ["The learned potential PET-OMat, first guess at the structure, which DFT may not use (9 atoms): 7 s on 4 vCPUs (AMD EPYC).", "r²SCAN single point, 9 runs: from 10 s (9 atoms, 320 k-points, light settings) to 44 s (9 atoms, 1,029 k-points, spin-polarised) on 4 vCPUs (Intel Xeon), summing to 3.8 min.", "r²SCAN single point, 5 runs (spin-polarised): from 29 s (9 atoms, 1,280 k-points) to 69 s (18 atoms, 640 k-points) on 16 vCPUs, summing to 4.5 min.", "r²SCAN relaxation, 3 runs (spin-polarised): from 17 s (9 atoms, 375 k-points, 5 steps) to 3.9 min (36 atoms, 320 k-points, 4 steps) on 16 vCPUs (Intel Xeon), summing to 4.5 min.", "r²SCAN single point, 4 runs (18 atoms, 180 k-points, spin-polarised, light settings): 60 s to 3.2 min each on 16 vCPUs (Intel Xeon), summing to 8.2 min.", "r²SCAN single point with band energies (9 atoms, 1,280 k-points, bands at 229 k-points, spin-polarised): 32 s on 16 vCPUs (Intel Xeon).", "Together these used 5.0 vCPU-hours."]}}